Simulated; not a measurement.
{"formula": "Ba2MnCrO6", "space_group": "C2/m", "property": "phonon spectrum", "method": {"name": "harmonic phonons by finite displacements in r²SCAN+U", "program": "Our DFT code for the forces and phonopy 4.13 for the interpolation, with our own scripts for the force constants and sums", "known_error": "In our tests of r²SCAN, 11 of 136 crystals with a measured structure had an imaginary mode, and in 7 crystals whose lowest mode was at 20i to 73i cm⁻¹, VASP's lay within 9 cm⁻¹ of it."}, "notes": ["The LO–TO splitting is from Born charges and ε∞ found by perturbation theory in our DFT code with PBEsol+U, on the crystal as relaxed in PBEsol+U, with a U of 2.8 eV on Cr and 3.9 eV on Mn, so the longitudinal modes and the highest frequency are less sure than the rest.", "The optical frequencies at Γ are without the shift of the longitudinal modes.", "The zone's boundary is listed only where a wave doubles the cell.", "The forces are those of its calculated ferrimagnetic order at 0 K.", "A negative frequency is an imaginary one.", "Wavevectors q are in the reciprocal axes of the conventional cell.", "The remaining notes are on the crystal's structure and ground state.", "In our tests on oxides, the gap in r²SCAN with a U missed measured ones by 0.5 eV on average, and was about as often too wide as too narrow.", "r²SCAN+U can choose the wrong magnetic order, or give one to a crystal that really has none.", "With a U, an order of the d orbitals can distort a crystal far more than it really does."], "caution": "Some of these results are doubtful; see the notes after them.", "values": {"has_imaginary_modes": null, "highest_frequency_cm-1": 692, "optical_frequencies_at_gamma_cm-1": [39, 72, 113, 114, 117, 131, 136, 150, 202, 258, 305, 341, 343, 360, 386, 388, 396, 400, 401, 437, 520, 538, 568, 605, 606, 658, 677], "highest_longitudinal_frequency_at_gamma_cm-1": 684, "frequencies_at_zone_boundary_cm-1": {"q = (1/2, 1/2, 0)": [-8, 47, 53, 76, 83, 91, 140, 148, 160, 172, 178, 202, 279, 330, 340, 352, 379, 383, 395, 400, 404, 407, 431, 528, 557, 572, 605, 624, 670, 689], "q = (1, 0, 0)": [10, 46, 54, 80, 82, 92, 122, 148, 163, 168, 168, 204, 275, 308, 342, 355, 372, 383, 391, 403, 403, 404, 431, 514, 557, 580, 606, 616, 673, 692], "q = (1/2, 1/2, 1/2)": [47, 53, 85, 86, 104, 105, 149, 163, 168, 176, 198, 249, 277, 291, 293, 337, 377, 395, 422, 424, 448, 457, 547, 557, 572, 577, 587, 601, 606, 627], "q = (1, 0, 1/2)": [51, 58, 75, 91, 98, 112, 140, 165, 166, 169, 181, 241, 268, 290, 295, 343, 359, 402, 404, 435, 448, 454, 543, 555, 555, 582, 590, 591, 618, 635], "q = (0, 0, 1/2)": [62, 62, 76, 78, 83, 88, 134, 139, 147, 161, 162, 220, 267, 295, 295, 339, 356, 394, 406, 424, 432, 439, 544, 554, 558, 558, 597, 628, 646, 653]}, "dispersion_cm-1": {"(ζ, 0, 0)": {"ζ = 0": [0, 0, 0, 39, 72, 113, 114, 117, 131, 150, 199, 214, 258, 305, 342, 343, 360, 388, 389, 397, 400, 401, 437, 520, 538, 568, 605, 654, 677, 683], "ζ = 1/2*": [17, 38, 51, 64, 90, 98, 105, 120, 149, 161, 194, 206, 266, 306, 341, 357, 358, 386, 390, 399, 402, 403, 434, 517, 549, 569, 606, 639, 673, 690], "ζ = 1": [10, 46, 54, 80, 82, 92, 122, 148, 163, 168, 168, 204, 275, 308, 342, 355, 372, 383, 391, 403, 403, 404, 431, 514, 557, 580, 606, 616, 673, 692]}, "(0, ζ, 0)": {"ζ = 0": [0, 0, 0, 39, 72, 113, 114, 131, 136, 144, 202, 212, 258, 305, 341, 343, 360, 386, 395, 396, 400, 401, 437, 520, 538, 568, 606, 658, 677, 679], "ζ = 1/2": [-9, 45, 54, 75, 89, 94, 131, 143, 171, 172, 180, 202, 280, 331, 341, 352, 371, 389, 396, 398, 405, 406, 431, 537, 539, 567, 621, 635, 670, 680], "ζ = 1": [10, 46, 54, 80, 82, 92, 122, 148, 163, 168, 168, 204, 275, 308, 342, 355, 372, 383, 391, 403, 403, 404, 431, 514, 557, 580, 606, 616, 673, 692]}, "(0, 0, ζ)": {"ζ = 0": [0, 0, 0, 72, 72, 113, 114, 117, 131, 136, 150, 226, 258, 305, 343, 360, 376, 388, 396, 400, 401, 434, 520, 538, 568, 598, 605, 616, 658, 677], "ζ = 5/24*": [-15, 24, 51, 72, 101, 108, 112, 135, 136, 147, 175, 222, 233, 318, 320, 329, 387, 395, 396, 409, 423, 423, 524, 541, 577, 590, 593, 620, 656, 666], "ζ = 1/4*": [-10, 31, 56, 72, 100, 106, 113, 135, 137, 168, 179, 218, 226, 309, 316, 335, 385, 392, 397, 413, 424, 427, 526, 542, 580, 587, 588, 622, 655, 663], "ζ = 1/2": [62, 62, 76, 78, 83, 88, 134, 139, 147, 161, 162, 220, 267, 295, 295, 339, 356, 394, 406, 424, 432, 439, 544, 554, 558, 558, 597, 628, 646, 653]}}, "density_of_states": {"bin_width_cm-1": 40, "percent_of_modes": [1, 9, 10, 9, 7, 4, 4, 4, 6, 8, 11, 2, 1, 7, 6, 6, 5, 1], "percent_imaginary": "<0.1"}, "mean_frequency_cm-1": null, "zero_point_energy_meV_per_atom": null, "vibrational_entropy_J_per_K_mol_atoms": null, "isochoric_heat_capacity_J_per_K_mol_atoms": null}, "structure": {"cell": {"a": 9.979, "b": 5.701, "c": 4.827, "beta": 91.67}, "sites": [["Ba", "4i", 0.3322, 0, 0.245], ["Mn", "2a", 0, 0, 0], ["Cr", "2c", 0, 0, 0.5], ["O", "4i", 0.1502, 0, 0.7704], ["O", "8j", 0.0731, 0.224, 0.2583]], "relaxed_in": "r²SCAN+U (U = 1.7 eV on Mn and 1 eV on Cr)", "starting_structure": "a calculated one from the Alexandria database"}, "ground_state": {"method": "r²SCAN+U", "program": "our DFT code", "energy_above_hull_meV_per_atom": 53, "magnetic_order": "ferrimagnetic", "kind_of_order_is_decided_in_this_method": false}, "notes_on_the_results": {"notes": ["The force constants are from frozen waves at 6 distinct wavevectors, on a superlattice that is at least 9 Å across. One more wave was calculated, where the interpolation was imaginary. One further wave was calculated apart, and the interpolation doesn't use it.", "It isn't settled whether any mode is imaginary. The lowest calculated mode is 9i cm⁻¹ at q = (0, 1/2, 0). That mode's stiffness is within the calculation's noise of zero. It has 48% of its kinetic energy on O, 26% on Mn and 24% on Cr, and moves the atoms mostly along c.", "The sums over the modes don't count as values, since they need every mode to be real, which is in doubt. With every imaginary mode taken as a real one of the same size, the sums over the zone give a mean frequency of 327 cm⁻¹, a zero-point energy of 60.8 meV per atom, and at 298 K an entropy of 23.1 and a heat capacity of 19.6 J/(K·mol of atoms).", "Its d or f orbitals are ordered, and how its modes split depends on which of their states the search found.", "The dispersion's lines are in the reciprocal axes of the conventional cell, and run from Γ up to the wave that doubles the primitive cell. A point with * is interpolated, which is least sure for the lowest branches, and can make a real mode imaginary. At ζ = 0 the longitudinal modes have their shift for that direction. On a superlattice under 10 Å across, a low mode with * can be off by half or more, as one was in our test of HfVGe. A mode with * that lies below the lowest calculated one may be the interpolation's own error. Here the interpolation may well make the lowest modes too soft.", "The remaining notes are on the crystal's structure and ground state.", "The crystal's relaxation began in space group P-3m1 with 10 atoms in the primitive cell, and didn't keep that symmetry.", "The magnetic order is undecided, since the states that were compared may fill their orbitals differently.", "Against the structure on which the magnetic orders were first compared, the lowest one's relaxation strains the crystal by up to 1.8% and shifts atoms by up to 0.09 Å."]}, "run_times": {"this_property": ["Our DFT code, r²SCAN+U single point, 104 runs (spin-polarised): from 28 s (20 atoms, 200 k-points) to 9.5 min (100 atoms, 36 k-points) on 16 vCPUs, summing to 5.2 h.", "Our DFT code, PBEsol+U single point, 5 runs (spin-polarised): from 13 s (20 atoms, 24 k-points, light settings) to 24 s (10 atoms, 300 k-points) on 4 vCPUs, summing to 89 s.", "Our DFT code, PBEsol+U single point, 2 runs (20 atoms, spin-polarised): 20 s (160 k-points) and 27 s (192 k-points) on 16 vCPUs.", "Our DFT code, PBEsol+U search for the lowest filling of the orbitals, 2 runs (20 atoms, 12 k-points, spin-polarised, light settings): 17 to 91 s each on 4 vCPUs.", "Our DFT code, PBEsol+U relaxation (20 atoms, 60 k-points, spin-polarised, 8 steps): 24 s on 16 vCPUs (AMD EPYC).", "Our DFT code, PBEsol+U single point with band energies, 2 runs (10 atoms, 300 k-points, spin-polarised): 12 s (bands at 43 k-points) and 18 s (bands at 260 k-points) on 16 vCPUs (AMD EPYC).", "Our DFT code, PBEsol+U single point with band energies (10 atoms, 300 k-points, bands at 10 k-points, spin-polarised): 28 s on 4 vCPUs (Intel Xeon).", "Our DFT code, PBEsol+U DFPT permittivity and Born charges with their ground state (10 atoms, 300 k-points, further k-points of its own for the field's response, spin-polarised): 54 s on 16 vCPUs (AMD EPYC).", "phonopy, phonon spectrum and thermal properties from given force constants (10 atoms): 5 s on 4 vCPUs (Intel Xeon).", "phonopy, phonon density of states from given force constants (10 atoms): 4 s on 4 vCPUs (Intel Xeon).", "phonopy, phonon dispersion from given force constants (10 atoms): 2 s on 4 vCPUs (Intel Xeon).", "Together these used 85 vCPU-hours."]}}